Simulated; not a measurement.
{"formula": "GdCrRuO6", "space_group": "Cc", "property": "electric field gradients and quadrupole couplings", "method": {"name": "r²SCAN+U (U = 1 eV on Cr)", "program": "dft", "known_error": "In our tests on 74 crystals, none a known magnet or with a U, 83 quadrupole couplings lay typically 10% from the measured ones, but small ones can be far off, and in four salts with nearly degenerate d orbitals Fe's Mössbauer splittings were mostly 1.6 to 3 times too large."}, "notes": ["The gradients are for atoms at rest. Vzz is the tensor's principal value of largest size. A coupling is the size of eQVzz/h, for the isotope's tabulated quadrupole moment Q (Stone, IAEA, INDC(NDS)-0833, 2021). A site's number counts its element's sites in the structure's order.", "Spin–orbit coupling is left out, which can move the gradients at and beside Gd. In our tests it moved some heavy elements' by next to nothing, and Bi's in Bi₂Se₃ by over half.", "The gradient at Gd is less sure than the known error says: in our tests on three metals, Gd's was 0.4 to 1.6 times the measured one.", "The gradients are those of the magnetic state, whose order, uneven filling of the orbitals or slight distortion can give a site a gradient or an asymmetry that the structure's symmetry forbids. Where it makes a site's atoms differ, the largest is given. An NQR line leaves out the hyperfine field of that order, which would split it.", "The remaining notes are on the crystal's structure and ground state.", "r²SCAN+U can choose the wrong magnetic order, or give one to a crystal that really has none.", "With a U, an order of the d orbitals can distort a crystal far more than it really does."], "caution": "Some of these results are doubtful; see the notes after them.", "structure": {"cell": {"a": 5.027, "b": 8.812, "c": 9.873, "beta": 90.54}, "sites": [["Gd", "4a", 0, 0.0015, 0], ["Cr", "4a", 0.002, 0.3365, 0.7506], ["Ru", "4a", 0.494, 0.1656, 0.752], ["O", "4a", 0.1259, 0.4932, 0.6457], ["O", "4a", 0.1752, 0.1813, 0.6424], ["O", "4a", 0.1757, 0.1799, 0.1484], ["O", "4a", 0.3021, 0.3169, 0.8603], ["O", "4a", 0.3173, 0.3166, 0.3565], ["O", "4a", 0.3604, 0.001, 0.862]], "relaxed_in": "r²SCAN+U (U = 1 eV on Cr)", "starting_structure": "a calculated one from the Open Quantum Materials Database"}, "values": {"sites": {"Gd": {"Vzz_1e21_V_per_m2": -7.97, "asymmetry": 0.38, "isotope": "155Gd", "quadrupole_coupling_size_MHz": 245, "highest_NQR_line_MHz": 125}, "Cr": {"Vzz_1e21_V_per_m2": -6.97, "asymmetry": 0.07, "isotope": "53Cr", "quadrupole_coupling_size_MHz": 25.3, "highest_NQR_line_MHz": 12.7}, "Ru": {"Vzz_1e21_V_per_m2": 5.74, "asymmetry": 0.36, "isotope": "101Ru", "quadrupole_coupling_size_MHz": 63.9, "highest_NQR_line_MHz": 18.7}, "O1": {"Vzz_1e21_V_per_m2": 2.89, "asymmetry": 0.67, "Vzz_axis": "at 65° to its shortest bond (to Cr)", "isotope": "17O", "quadrupole_coupling_size_MHz": 1.79, "highest_NQR_line_MHz": 0.5}, "O2": {"Vzz_1e21_V_per_m2": -4.48, "asymmetry": 0.76, "Vzz_axis": "at 86° to its shortest bond (to Ru)", "isotope": "17O", "quadrupole_coupling_size_MHz": 2.77, "highest_NQR_line_MHz": 0.763}, "O3": {"Vzz_1e21_V_per_m2": 3.54, "asymmetry": 0.78, "Vzz_axis": "towards a neighbouring Ru", "isotope": "17O", "quadrupole_coupling_size_MHz": 2.19, "highest_NQR_line_MHz": 0.601}, "O4": {"Vzz_1e21_V_per_m2": 3.68, "asymmetry": 0.82, "Vzz_axis": "at 66° to its shortest bond (to Cr)", "isotope": "17O", "quadrupole_coupling_size_MHz": 2.28, "highest_NQR_line_MHz": 0.62}, "O5": {"Vzz_1e21_V_per_m2": 3.62, "asymmetry": 0.74, "Vzz_axis": "towards a neighbouring Ru", "isotope": "17O", "quadrupole_coupling_size_MHz": 2.24, "highest_NQR_line_MHz": 0.618}, "O6": {"Vzz_1e21_V_per_m2": -5.28, "asymmetry": 0.71, "Vzz_axis": "at 88° to its shortest bond (to Ru)", "isotope": "17O", "quadrupole_coupling_size_MHz": 3.27, "highest_NQR_line_MHz": 0.906}}}, "ground_state": {"method": "r²SCAN+U", "program": "dft", "energy_above_hull_meV_per_atom": 30, "magnetic_order": "antiferromagnetic"}, "notes_on_the_results": {"notes": ["By Löwdin's projections, O2's p orbital along the axis of Vzz holds 1.71 electrons, and the two across it 1.60 each on average; O4's p orbital along the axis of Vzz holds 1.58 electrons, and the two across it 1.65 each on average; O6's p orbital along the axis of Vzz holds 1.73 electrons, and the two across it 1.60 each on average. These counts move charge from anions to cations, so they compare only between sites with like neighbours, and to about 0.03 electron. In our tests an imbalance of under 0.2 electron followed the gradient poorly.", "Where the asymmetry is near 1, Vzz's sign and axis say little.", "The remaining notes are on the crystal's structure and ground state.", "The crystal's relaxation began in space group P-31c with 18 atoms in the primitive cell, and didn't keep that symmetry.", "The electrons with a U may settle in several states, and this is the lowest that a search found in this cell.", "The crystal has moments on Ru, which has no U, and in our tests on such compounds the gap in r²SCAN+U was typically a third of HSE06's.", "The ground state leaves out spin–orbit coupling, which is strong on Ru, and can change or remove the moments, and with them the order and any gap."]}, "run_times": {"this_property": ["r²SCAN+U single point with electric field gradients (36 atoms, 128 k-points, spin-polarised): 4.3 min on 16 vCPUs (Intel Xeon).", "r²SCAN+U single point (36 atoms, 128 k-points, spin-polarised): 4.1 min on 16 vCPUs (Intel Xeon).", "Together these used 2.3 vCPU-hours."]}}